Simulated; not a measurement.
{"step": "Ni(dmap)* → Ni(CH3N(CH2)CH2CH(CH3)O)* + H*", "abbreviations": {"dmap": "1-dimethylamino-2-propoxide, C5H12NO"}, "face": "Ni(111)", "about": "Part of a network of reactions for the thermal atomic layer deposition of Ni on itself. The slab was cut from the crystal at rev-vdW-DF2's lattice (a = 3.497 Å), and is 6.1 Å thick, with its lowest 50% of atoms held. It's a magnet in rev-vdW-DF2, with up to 0.7 μB on an atom, and the learned potentials that proposed its structures take no spin. In rev-vdW-DF2's tests of this slab with Cl, CO and an adatom, a finer k-mesh than the energies' moved an energy of adsorption by up to 0.01 eV (0.8%), a wider cell (where the site was the same) by 0.007 eV (0.4%), and more held layers by 0.01 eV (0.6%), where the percentages are of those energies' mean size. r²SCAN+rVV10 makes the clean slab a stronger magnet than rev-vdW-DF2 does (0.81 μB an atom against 0.65), and can stand apart on it: counted from CH₄ and H₂, it puts a C atom 0.48 eV higher, against at most 0.13 on the pure metals without spin.", "method": "Plane-wave PAW DFT in our DFT code. rev-vdW-DF2 made the structures and vibrations, from starts that learned potentials proposed, and r²SCAN+rVV10, optB88-vdW and RPBE are single points on those structures. optB88-vdW is close kin to rev-vdW-DF2, so their agreement shows little, and RPBE has no dispersion, so it binds large fragments too weakly. A star marks what is adsorbed. Each fragment is alone in its cell on a clean face, where a film that grows is crowded and rough. Energies are electronic, with no zero-point energy unless they say so. The slab is Ni64, with its lowest 32 atoms held, in a cell of 0.85 nm² by 25 Å, with a dipole correction. Its k-mesh is 2×2 shifted for structures and 3×3 shifted for energies, which are extrapolated from a Gaussian smearing of 0.2 eV. Each energy had a search for lower electronic states. rev-vdW-DF2's also tested for a magnet, and the other methods have spin only where it found one. Wavenumbers are with the slab held still, so by the reduced mass the stretch of a bond to one of its atoms is too low, by up to about half where that atom is much the lighter. Reactants and products are each at their lowest found, and apart, from runs that aren't among those timed here. Atoms count as bonded within 1.22 times the sum of their covalent radii plus 0.1 Å, and hollows of different stacking aren't told apart.", "search": "The learned potential PET-MAD began 18 scans and 40 guesses with the bonds half made, and refined the lowest, which it also tried at 24 other places. Another learned potential climbed from 32 copies of the lowest tops. DFT tried 3 of the lowest paths, and a lower one may exist. Moves between sites and conformers are taken to be faster than the step. One calculator jumped between all these structures, which is the likely cause of any warning on its trajectory's energy.", "known_errors": ["Against 15 barriers of small molecules on Ru, Rh, Ir and NiAl, derived from measurements (three are those of functionals that match molecular beams, one of them RPBE), the mean absolute error was 0.41 eV (46% of the mean size) in rev-vdW-DF2, 0.50 (55%) in r²SCAN+rVV10, 0.35 (39%) in optB88-vdW and 0.16 (18%) in RPBE. On average rev-vdW-DF2 put the 7 from the gas 0.56 eV (77%) too low, the 5 splittings on the surface 0.29 eV (31%) too low and the 3 recombinations 0.28 eV (22%) too high. In rev-vdW-DF2, 29 differences between them of over 0.2 eV (0.87 on average) were 58% off, and 86% had the right sign. So rev-vdW-DF2 missed our pass mark (0.2 eV and 25%, with differences under 50% off and 85% right in sign). RPBE met it. Trends between faces are barely tested. No measured case had a halogen, a precursor or a large ligand, or was on Mo or a silicide.", "In all 26 whole reactions that were checked against tabulated enthalpies (of metal halides, carbonyls and RuO₄), all four methods put the way from the gaseous precursor to the film too far uphill, by a mean 1.6 to 1.9 eV a molecule (47% to 57% of the mean size). Their spread doesn't show this error, and how it's shared among the steps is unknown.", "A random 162 steps were searched again on PET-MAD alone, about three times as hard and from another seed. In rev-vdW-DF2 its top was over 0.1 eV lower (about 14% of a typical barrier) in 24, and that much higher in 11. Only 10 of the lower ones were converged saddles that lead to the products, and those were at most 0.5 eV lower.", "As a test of the program alone, VASP made r²SCAN+rVV10 single points on the same structures for 1099 steps of smaller fragments without spin. Its barriers differed from our DFT code's by a mean 0.004 eV (0.6% of their mean size), and by at most 0.03."], "outcome": "The top is a saddle that was converged on DFT's forces, with a negative curvature along its mode. DFT relaxations from its two sides gave the structures before and after it. Those could stop at 0.05 eV/Å, so either may be a shelf and no true minimum.", "top_above_the_reactants_eV": {"rev-vdW-DF2": 1.22, "r²SCAN+rVV10": 1.27, "optB88-vdW": 1.3, "RPBE": 1.58, "range": "0.36 eV, 27% of their mean size (0.08 eV without RPBE)"}, "reaction_energy_eV": {"rev-vdW-DF2": 0.02, "r²SCAN+rVV10": 0.06, "optB88-vdW": 0.12, "RPBE": 0.45, "range": "0.43 eV, 265% of their mean size (0.10 eV without RPBE)", "signs": "too near zero to tell"}, "rates": {"about": "By transition-state theory, at kT/h over the highest in free energy of the top and the two sides, with no tunnelling, diffusion or count of equivalent paths. Where two fragments meet, a constant is per site, and is to be multiplied by both coverages. The adsorbate's atoms vibrate harmonically on a rigid slab, with imaginary modes and those under 50 cm⁻¹ raised to that, which understates the entropy of what is loosely bound.", "°C": [200, 300, 400], "forward": {"rev-vdW-DF2_zero_point_change_to_the_top_eV": -0.2, "rev-vdW-DF2_prefactor_over_the_top_at_300_°C_per_s": "1.7e+12", "log10_rate_constant_per_s": {"rev-vdW-DF2": [1.3, 3.3, 4.6], "r²SCAN+rVV10": [0.8, 2.8, 4.3], "optB88-vdW": [0.5, 2.6, 4.1], "RPBE": [-2.5, 0.1, 2.0], "range": [3.8, 3.2, 2.6], "range_without_RPBE": [0.8, 0.7, 0.5]}}, "backward": {"rev-vdW-DF2_zero_point_change_to_the_top_eV": -0.06, "rev-vdW-DF2_prefactor_over_the_top_at_300_°C_per_s": "6.6e+12", "log10_rate_constant_per_s": {"rev-vdW-DF2": [0.6, 2.8, 4.3], "r²SCAN+rVV10": [0.6, 2.8, 4.3], "optB88-vdW": [0.8, 3.0, 4.5], "RPBE": [1.4, 3.4, 4.9], "range": [0.8, 0.6, 0.6], "range_without_RPBE": [0.2, 0.2, 0.2]}}}, "in_rev-vdW-DF2": {"apart": {"Ni(dmap)*": "Ni to 3 Ni; O to 1 Ni", "Ni(CH3N(CH2)CH2CH(CH3)O)*": "Ni to 3 Ni; O to 3 Ni", "H*": "H to 3 Ni"}, "along_the_path": {"before": {"eV_against_the_top_on_the_structures_mesh": -1.23, "parting_C13–H16_Å": 1.1, "bonded": "Ni to 3 Ni; O to 1 Ni"}, "top": {"eV_against_the_top_on_the_structures_mesh": 0.0, "parting_C13–H16_Å": 1.59, "bonded": "Ni to 3 Ni; O to 1 Ni; C to 1 Ni; H to 2 Ni"}, "after": {"eV_against_the_top_on_the_structures_mesh": -0.57, "parting_C13–H16_Å": 2.78, "bonded": "Ni to 4 Ni; O to 1 Ni; C to 2 Ni; H to 3 Ni"}}, "at_the_top": {"bonds_to_the_slab_Å": {"Ni1–Ni(s)": [2.19, 2.38, 2.56], "O8–Ni(s)": [1.99], "C13–Ni(s)": [2.12], "H16–Ni(s)": [1.57, 1.81]}, "own_bonds_Å": {"C2–C6": 1.52, "Ni1–O8": 1.92, "C6–O8": 1.43, "C6–C9": 1.53, "Ni1–N12": 2.08, "C9–N12": 1.5, "N12–C13": 1.49, "N12–C17": 1.48}, "bader_charge_e": -0.18, "bader_charges_e": {"Ni1": 0.44, "C2": 0.02, "C6": 0.49, "O8": -1.0, "C9": 0.28, "N12": -0.92, "C13": 0.12, "C17": 0.3}, "work_function_eV": {"clean": 5.33, "with_it": 3.71}, "d_band_centre_of_the_bonded_atoms_when_clean_eV": -1.46, "moment_of_the_cell_μB": {"clean": 41.45, "with_it": 41.76}, "largest_move_of_a_slab_atom_Å": 0.24, "wavenumbers_cm-1": "929i 59 64 89 103 153 175 188 200 227 242 243 268 278 312 368 407 419 492 514 547 571 734 812 828 893 908 943 1007 1042 1074 1106 1109 1128 1164 1228 1231 1279 1291 1334 1350 1388 1403 1420 1427 1435 1438 1442 1549 2753 2885 2897 2929 2933 2958 2981 2994 3003 3005 3023", "structure_Å": "Ni1 0.00 0.00 1.76; C2 0.44 3.51 3.81; H3 1.27 3.90 4.42; H4 0.09 4.31 3.15; H5 -0.39 3.22 4.48; C6 0.89 2.33 2.97; H7 1.72 2.67 2.31; O8 -0.20 1.86 2.17; C9 1.37 1.15 3.82; H10 0.55 0.83 4.49; H11 2.24 1.43 4.45; N12 1.71 -0.01 2.95; C13 3.04 0.20 2.30; H14 3.83 -0.29 2.89; H15 3.25 1.27 2.24; H16 3.07 -0.96 1.22; C17 1.73 -1.28 3.71; H18 2.49 -1.25 4.51; H19 1.97 -2.10 3.02; H20 0.74 -1.46 4.15; Ni(s) -0.31 -1.90 0.07; Ni(s) -1.58 0.19 -0.01; Ni(s) 0.97 0.22 -0.19; Ni(s) -0.31 2.34 0.24; Ni(s) 3.37 0.22 0.22; Ni(s) 2.15 -1.96 0.02"}}, "run_times": ["a search for a fragment's poses with the learned potential PET-MAD (84 atoms): 771 s on 16 vCPUs (Intel Xeon).", "a search for a step's saddles with the learned potential PET-MAD (84 atoms): 1,072 s on 16 vCPUs (Intel Xeon).", "rev-vdW-DF2 search for a saddle and its ends in our DFT code, with the learned potential PET-MAD choosing the steps, 2 runs (84 atoms): 1,055 to 3,013 s each on 16 vCPUs (AMD EPYC, Intel Xeon).", "rev-vdW-DF2 relaxation of a slab in our DFT code (64 atoms): 78 s on 16 vCPUs (AMD EPYC).", "rev-vdW-DF2 single point on a slab in our DFT code, with a search for lower electronic states, 3 runs (64 to 84 atoms): 123 to 495 s each on 16 vCPUs (AMD EPYC, Intel Xeon).", "r²SCAN+rVV10 single point on a slab in our DFT code, with a search for lower electronic states, 2 runs (64 to 84 atoms): 600 to 859 s each on 16 vCPUs (AMD EPYC).", "optB88-vdW single point on a slab in our DFT code, with a search for lower electronic states, 2 runs (64 to 84 atoms): 463 to 600 s each on 16 vCPUs (Intel Xeon).", "RPBE single point on a slab in our DFT code, with a search for lower electronic states, 2 runs (64 to 84 atoms): 187 to 209 s each on 16 vCPUs (AMD EPYC, Intel Xeon).", "searches for saddles and their ends with a learned potential, and not DFT (84 atoms): 8 s on one shared H100.", "rev-vdW-DF2 force constants of an adsorbate by finite differences in our DFT code, 4 runs (84 atoms): 552 to 2,325 s each on 16 vCPUs (AMD EPYC, Intel Xeon)."]}